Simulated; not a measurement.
{"formula": "C10H14MnO9", "space_group": "P-1", "property": "Bader charges", "method": {"name": "r²SCAN+rVV10, with Bader's analysis of the density", "program": "our DFT code", "known_error": "In our tests on over 100 crystals, our DFT code's and VASP's mean charges of an element differed by 0.01 e in the median, and by about 0.3 e at most, in perchlorates, where our DFT code's match a calculation with all the electrons."}, "notes": ["Sites are numbered by element in the order of the structure's list, and are given only where an element's atoms differ by 0.05 e or more.", "A Bader charge is not an oxidation state: in a salt it's usually smaller, and in an alloy it also counts how the atoms share the space.", "Our own script averages the atoms' charges, and gives any maximum of the density on a bond between two like atoms of a non-metal or metalloid to those atoms.", "The remaining notes are on the crystal's structure and ground state.", "Without a U, the gap in r²SCAN+rVV10 of a compound with moments on an open d shell can be several times too narrow.", "r²SCAN+rVV10 can choose the wrong magnetic order, or give one to a crystal that really has none."], "structure": {"cell": {"a": 4.747, "b": 5.528, "c": 22.382, "alpha": 86.47, "beta": 85.23, "gamma": 86.29}, "sites": [["Mn", "1a", 0, 0, 0], ["Mn", "1f", 0.5, 0, 0.5], ["H", "2i", 0.004, 0.5167, 0.3338], ["H", "2i", 0.0455, 0.3037, 0.5064], ["H", "2i", 0.1093, 0.8924, 0.8489], ["H", "2i", 0.0944, 0.9633, 0.4164], ["H", "2i", 0.1477, 0.2189, 0.7675], ["H", "2i", 0.148, 0.4803, 0.2318], ["H", "2i", 0.1557, 0.6041, 0.1183], ["H", "2i", 0.2323, 0.6225, 0.7099], ["H", "2i", 0.2233, 0.5295, 0.9574], ["H", "2i", 0.2886, 0.3937, 0.4574], ["H", "2i", 0.303, 0.7739, 0.172], ["H", "2i", 0.325, 0.7387, 0.4116], ["H", "2i", 0.432, 0.7335, 0.9611], ["H", "2i", 0.4651, 0.8036, 0.3136], ["C", "2i", 0.1088, 0.648, 0.6706], ["C", "2i", 0.278, 0.885, 0.8132], ["C", "2i", 0.3105, 0.6851, 0.6151], ["C", "2i", 0.2866, 0.1452, 0.2782], ["C", "2i", 0.3018, 0.0654, 0.7676], ["C", "2i", 0.3024, 0.3284, 0.2323], ["C", "2i", 0.3523, 0.6715, 0.1317], ["C", "2i", 0.479, 0.6892, 0.8131], ["C", "2i", 0.4738, 0.8466, 0.0828], ["C", "2i", 0.482, 0.9456, 0.2781], ["O", "2i", 0.0851, 0.1469, 0.3248], ["O", "2i", 0.2428, 0.8501, 0.5764], ["O", "2i", 0.2461, 0.3323, 0.4994], ["O", "2i", 0.253, 0.6726, 0.979], ["O", "2i", 0.2262, 0.8545, 0.4384], ["O", "2i", 0.2753, 0.1984, 0.9384], ["O", "2i", 0.3149, 0.0276, 0.0671], ["O", "2i", 0.4399, 0.5199, 0.8591], ["O", "2i", 0.4694, 0.4533, 0.3884]], "relaxed_in": "r²SCAN+rVV10", "starting_structure": "a measured one from the Crystallography Open Database"}, "values": {"mean_charges_e": {"Mn": 1.6, "H": 0.31, "C": 0.54, "O": -1.26}, "charges_of_unlike_sites_e": {"H1": 0.07, "H2": 0.63, "H3": 0.08, "H4": 0.65, "H5": 0.03, "H6": 0.05, "H7": 0.09, "H8": 0.07, "H9": 0.64, "H10": 0.64, "H11": 0.07, "H12": 0.64, "H13": 0.63, "H14": 0.07, "C1": 0.47, "C2": -0.02, "C3": 1.76, "C4": 0.52, "C5": -0.03, "C6": -0.02, "C7": 0.46, "C8": 0.5, "C9": 1.74, "C10": -0.03, "O1": -1.17, "O2": -1.29, "O3": -1.27, "O4": -1.26, "O5": -1.28, "O6": -1.29, "O7": -1.3, "O8": -1.17, "O9": -1.29}, "mean_basin_volumes_Å3": {"Mn": 10.0, "H": 4.3, "C": 8.3, "O": 15.3}}, "ground_state": {"method": "r²SCAN+rVV10", "program": "our DFT code", "energy_above_hull_meV_per_atom": 166, "magnetic_order": "antiferromagnetic"}, "notes_on_the_results": {"notes": ["The remaining notes are on the crystal's structure and ground state.", "Its volume ends 7% smaller than in the measured structure from which it began. The calculation leaves out thermal and zero-point expansion."]}, "run_times": {"this_property": ["Our DFT code, r²SCAN+rVV10 single point with Bader charges (136 atoms, 40 k-points, spin-polarised): 9.1 min on 16 vCPUs (AMD EPYC)."]}}